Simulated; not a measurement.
{"formula": "Sr2LaPaS6", "space_group": "R3", "property": "effective masses", "method": {"name": "r²SCAN+rVV10 without spin–orbit coupling or phonons, as the bare bands' conductivity masses, averaged over each edge's carriers at 300 K", "program": "The DFT code and BoltzTraP2 26.3.1"}, "notes": ["A carrier's mass is the harmonic mean over directions.", "The distance to the next band is the least at one k-point, among the states within 0.1 eV of the edge.", "A density-of-states mass gives the effective density of states at 300 K, and can lie under the conductivity mass where a band isn't parabolic.", "Values are capped at 50 mₑ. A heavier mass is only rough, and the interpolation's noise can make it far too light.", "In reality an actinide's 5f bands are much changed by spin–orbit coupling and by correlation, which are left out, so the figures for any edge that is made of them are only a rough guide.", "Coordinates of k are in the reciprocal axes of the conventional cell.", "The remaining notes are on the crystal's structure and ground state.", "Few compounds of Pa have been made, so a missing competing phase is likelier than usual.", "The gap in r²SCAN+rVV10 is typically 20 to 30% too narrow, by our tests.", "With spin–orbit coupling a gap in r²SCAN+rVV10 is usually too narrow, so it needn't be nearer the real one than the gap without."], "caution": "Some of these results are doubtful; see the notes after them.", "structure": {"cell": {"a": 7.289, "c": 18.59}, "sites": [["Sr", "3a", 0, 0, 0], ["Sr", "3a", 0, 0, 0.4941], ["La", "3a", 0, 0, 0.2138], ["Pa", "3a", 0, 0, 0.7076], ["S", "9b", 0.0585, 0.3358, 0.7805], ["S", "9b", 0.0663, 0.6957, 0.2843]], "relaxed_in": "r²SCAN+rVV10", "starting_structure": "a calculated one from the Alexandria database"}, "values": {"electron_mass_mₑ": "over 50", "electron_masses_by_direction_mₑ": {"in the ab plane": "over 50", "along c": "over 50"}, "electron_density_of_states_mass_mₑ": 29, "effective_density_of_conduction_states_at_300_K_per_cm3": 3.9e+21, "conduction_bottom_at": "zone-boundary point k = (0.5, 0, 0.5)", "distance_to_the_next_conduction_band_eV": 0.16, "hole_mass_mₑ": 5.5, "hole_masses_by_direction_mₑ": {"in the ab plane": 5.2, "along c": 6.0}, "hole_density_of_states_mass_mₑ": 14, "effective_density_of_valence_states_at_300_K_per_cm3": 1.3e+21, "valence_top_at": "near k = (0.24, 0.39, 0.88)", "distance_to_the_next_valence_band_eV": 0.01}, "ground_state": {"method": "r²SCAN+rVV10", "program": "dft", "energy_above_hull_meV_per_atom": 65, "magnetic_order": "none"}, "notes_on_the_results": {"notes": ["Electrons, whose edge lies at the zone-boundary point k = (0.5, 0, 0.5): 120 mₑ in the ab plane and 190 along c, with a harmonic mean of 140. Their density-of-states mass, with all bands and valleys, is 28.7 mₑ. At the edge's own wavevector, the next band lies 0.19 eV higher. Among the states within 0.1 eV of the edge, that vertical distance falls to about 0.16 eV.", "HSE06 puts the valence top at zone-boundary point k = (0.5, 0, 0.5), so the holes' masses may differ from these."], "on_the_method": {"known_error": "We have no test on bands as narrow as its electrons' and holes', whose masses depend strongly on the functional, and whose real carriers often hop as small polarons."}}, "run_times": {"this_property": ["r²SCAN+rVV10 single point with band energies, 3 runs (10 atoms, 50 k-points): from 9 s (bands at 1 k-point) to 18 s (bands at 14 k-points) on 4 vCPUs (Intel Xeon), summing to 44 s.", "r²SCAN+rVV10 single point with band energies, 4 runs (10 atoms, 50 k-points): from 20 s (bands at 266 k-points) to 41 s (bands at 320 k-points) on 16 vCPUs (Intel Xeon), summing to 2.1 min.", "BoltzTraP2, band interpolation and Boltzmann transport (10 atoms, 11 bands, 560 irreducible k-points): 26 s on 4 vCPUs (AMD EPYC).", "Together these used 39 vCPU-minutes."]}}